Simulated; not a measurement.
{"formula": "AgRhS2", "space_group": "R-3m", "property": "infrared spectrum", "method": {"name": "r²SCAN, from the harmonic vibrations at Γ and the Born charges", "program": "dft", "known_error": "In our tests of r²SCAN on 200 measured infrared and Raman lines of 41 crystals, half of the frequencies were within 1.6% and nine in ten within 7%, soft ones worst, but no intensity was compared with a measurement."}, "notes": ["By symmetry, the optical modes are A1g + Eg, seen in Raman spectra alone; and 2A2u + 2Eu, seen in infrared spectra alone.", "Only a few kinds of bond are examined in naming a mode's motion, so it may also stretch others.", "The lines are at their harmonic, transverse frequencies. Stability away from Γ wasn't calculated. Intensities are areas, averaged over directions and for a mole of the formula as it's written. A relative one has the largest as 100, and is null where symmetry forbids the line. Brackets give the direction of the field that is absorbed. Only the main shares of the kinetic energy are given.", "The remaining notes are on the crystal's structure and ground state.", "r²SCAN puts Cu's and Ag's filled d levels too high, so such a compound's gap is typically 0.6 to 1.1 eV too narrow, and can close."], "structure": {"cell": {"a": 3.534, "c": 21.439}, "sites": [["Ag", "3a", 0, 0, 0], ["Rh", "3b", 0, 0, 0.5], ["S", "6c", 0, 0, 0.1107]], "relaxed_in": "r²SCAN", "starting_structure": "a calculated one from the Open Quantum Materials Database"}, "values": {"infrared_active_lines": 4, "strongest_line_cm-1": 363, "its_intensity_km_per_mol": 88.4, "total_intensity_km_per_mol": 106, "highest_polar_longitudinal_frequency_cm-1": 381, "lines": [{"frequency_cm-1": 66, "symmetry": "Eu (⊥ c)", "relative_intensity": 0, "raman_active": false, "kinetic_energy": "Ag 61%, Rh 28%"}, {"frequency_cm-1": 191, "symmetry": "A2u (∥ c)", "relative_intensity": 15, "raman_active": false, "kinetic_energy": "Ag 51%, Rh 49%"}, {"frequency_cm-1": 293, "symmetry": "Eg", "relative_intensity": null, "raman_active": true, "kinetic_energy": "S 100%", "motion": "stretches Rh–S"}, {"frequency_cm-1": 363, "symmetry": "Eu (⊥ c)", "relative_intensity": 100, "raman_active": false, "kinetic_energy": "S 65%, Rh 35%", "motion": "stretches Rh–S"}, {"frequency_cm-1": 381, "symmetry": "A2u (∥ c)", "relative_intensity": 5, "raman_active": false, "kinetic_energy": "S 77%", "motion": "stretches Ag–S and Rh–S"}, {"frequency_cm-1": 399, "symmetry": "A1g", "relative_intensity": null, "raman_active": true, "kinetic_energy": "S 100%", "motion": "stretches Ag–S and Rh–S"}]}, "ground_state": {"method": "r²SCAN", "program": "dft", "energy_above_hull_meV_per_atom": 0, "magnetic_order": "none"}, "notes_on_the_results": {"notes": ["The Born charges, as means over directions and each element's atoms, are 0.43 for Ag, 0.66 for Rh and −0.55 for S. A line's dipole needn't follow from the mean Born charges, since their principal values run from 0.10 to 1.08 for Ag and from −0.55 to 1.27 for Rh."]}, "run_times": {"this_property": ["r²SCAN DFPT Γ-point phonons, permittivity and Born charges with their ground state (4 atoms, 338 k-points, further k-points of its own for the field's response): 13 s on 16 vCPUs (Intel Xeon)."]}}